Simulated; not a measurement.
{"formula": "BaMgInGa2", "space_group": "I-4m2", "property": "relaxed structure and formation energy", "method": {"name": "r²SCAN", "program": "dft", "known_error": "On alloys and other crystals with few anions or none in our tests, it missed measured formation enthalpies by 0.05 eV per atom and volumes by 1.5% on average. Its competing phases and elements may have used one too. Put on one zero, their energies agreed within 0.13 meV per atom in nine of ten, but about one magnetic run in fifty ended in another state."}, "notes": ["A learned potential took the relaxation's first steps, and DFT finished it. No distortion of lower symmetry was looked for, except any that an order of spins or orbitals brings, so the crystal may be unstable against one.", "The hull is built from a list of measured and predicted phases of these elements, in the same method. Most of those were relaxed by a learned potential and then loosely by DFT, which in a few left the potential's cell as it was.", "The states at the Fermi level are averaged over about 0.1 eV.", "Our list of phases has no other structure of this formula, so none was compared."], "structure": {"cell": {"a": 4.647, "c": 11.758}, "sites": [["Ba", "2a", 0, 0, 0], ["Mg", "2c", 0, 0.5, 0.25], ["In", "2d", 0, 0.5, 0.75], ["Ga", "4e", 0, 0, 0.3897]], "relaxed_in": "r²SCAN", "before_relaxation": {"source": "a calculated one from the Alexandria database", "space_group": "I-4m2", "cell": {"a": 4.688, "c": 11.825}, "sites": [["Ba", "2a", 0, 0, 0], ["Mg", "2c", 0, 0.5, 0.25], ["In", "2d", 0, 0.5, 0.75], ["Ga", "4e", 0, 0, 0.39]]}}, "values": {"formation_energy_eV_per_atom": -0.492, "energy_above_hull_meV_per_atom": 0, "cohesive_energy_eV_per_atom": 2.86, "band_gap_eV": 0.0, "states_at_fermi_level_per_eV_per_atom": 0.33, "unenhanced_sommerfeld_coefficient_mJ_per_K2_per_mol_of_atoms": 0.78, "density_g_per_cm3": 5.44, "volume_Å3_per_atom": 25.4, "magnetic_order": "none", "dimensions_of_bonding": 3, "is_polar": false, "nearest_neighbours_Å": {"Ga–Ga": 2.59, "In–Ga": 2.85, "Mg–Ga": 2.85, "Ba–Ga": 3.53}, "neighbours": {"Ba": "8 Ga at 3.53 Å, 4 Mg at 3.75 Å and 4 In at 3.75 Å", "Mg": "4 Ga at 2.85 Å, 4 In at 3.29 Å and 4 Ba at 3.75 Å [distorted cuboctahedron]", "In": "4 Ga at 2.85 Å, 4 Mg at 3.29 Å and 4 Ba at 3.75 Å [distorted cuboctahedron]", "Ga": "1 Ga at 2.59 Å, 2 Mg at 2.85 Å, 2 In at 2.85 Å and 4 Ba at 3.53 Å"}, "lowest_mixture_of_other_formulas": [{"formula": "Ba2MgGa7", "space_group": "P-4m2", "share_of_atoms": 0.4, "formation_energy_eV_per_atom": -0.482, "structure_is_from": "Alexandria"}, {"formula": "Ba2Mg3In5", "space_group": "P-4m2", "share_of_atoms": 0.4, "formation_energy_eV_per_atom": -0.463, "structure_is_by_analogy": true}, {"formula": "BaMgGa3", "space_group": "I-4m2", "share_of_atoms": 0.2, "formation_energy_eV_per_atom": -0.453, "structure_is_by_analogy": true}], "energy_above_that_mixture_meV_per_atom": -24}, "notes_on_the_results": {"notes": ["The formation energy is relative to bcc Ba, hcp Mg, tetragonal In and α-Ga.", "The relaxed crystal is itself among the listed phases, one from Alexandria.", "No moments survive from a start with parallel spins."]}, "run_times": {"relaxation_and_ground_state": ["The learned potential PET-MAD, first guess at the structure, which DFT may not use (5 atoms): 14 s on 4 vCPUs (Intel Xeon).", "r²SCAN single point, 4 runs (5 atoms): from 9 s (75 k-points, spin-polarised) to 19 s (864 k-points) on 4 vCPUs (AMD EPYC), summing to 53 s.", "r²SCAN relaxation (5 atoms, 288 k-points, 5 steps): 16 s on 4 vCPUs (AMD EPYC).", "r²SCAN single point with band energies (5 atoms, 400 k-points, bands at 153 k-points): 25 s on 4 vCPUs (AMD EPYC).", "Together these used 7.2 vCPU-minutes."]}}